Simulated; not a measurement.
{"step": "Ni(CH2CHCH2)2* → Ni(CH2CHCH2)(CH2CHCH)* + H*", "covered_by": "CH2CHCH2*, 6 in the cell, or 5.2 a nm²", "face": "NiSi₂(111)", "about": "Part of a network of reactions for the thermal atomic layer deposition of NiSi2 on itself. The slab was cut from the crystal at rev-vdW-DF2's lattice (a = 5.437 Å), and is 10.9 Å thick, with its lowest 50% of atoms held and Si outermost. In rev-vdW-DF2 it had the lowest surface energy of 18 endings of 9 low-index faces that aren't polar, each in its smallest cell, at chemical potentials midway between those of the film's equilibria with its two neighbouring solids. In rev-vdW-DF2's tests of this slab with Cl, CO and an adatom, a finer k-mesh than the energies' moved an energy of adsorption by up to 0.02 eV (2.5%), a wider cell (where the site was the same) by 0.009 eV (1.1%), and more held layers by 0.01 eV (1.2%), where the percentages are of those energies' mean size.", "method": "Plane-wave PAW DFT in our DFT code. rev-vdW-DF2 made the structures and vibrations, from starts that learned potentials proposed, and r²SCAN+rVV10, optB88-vdW and RPBE are single points on those structures. optB88-vdW is close kin to rev-vdW-DF2, so their agreement shows little. RPBE has no dispersion, so it binds large fragments too weakly, to the slab and to each other. A star marks what is adsorbed. Energies are electronic, with no zero-point energy unless they say so. PET-MAD ran with D3 dispersion. The slab is Ni36Si72, with its lowest 54 atoms held, in a cell of 1.15 nm² by 30 Å, with a dipole correction. Its k-mesh is 2×2 shifted for structures and 3×3 shifted for energies, which are extrapolated from a Gaussian smearing of 0.2 eV. Each energy had a search for lower electronic states. rev-vdW-DF2's also tested for a magnet, and the other methods have spin only where it found one. In a bond or a structure the slab's atoms are marked (s) and the layer's (l), and z is from the slab's highest atom under the layer alone. Atoms count as bonded within 1.22 times the sum of their covalent radii plus 0.1 Å, and hollows of different stacking aren't told apart. Wavenumbers are with the slab held still, so by the reduced mass the stretch of a bond to one of its atoms is too low, by up to about half where that atom is much the lighter. The layer is held still too, so the stretch of a heavy atom's bond to one of its light atoms can be several times too low. The layer's copies are spectators, and whatever the equation names is added to them. Every structure has that same count, which stay whole on the slab but are arranged anew, and its energy is taken against the layer alone, as its own search arranged it, which needn't be the lowest way. What is added can squeeze the spectators into the rest of a small cell, which can cost more than on a wide face at this coverage. Only a metal atom that is added, bare or in a complex, may bond to spectators, and not if one of its ligands is their like. Any other bond to one counts as another species, and so as another step. Whether such a layer would form, or last at a process's temperature, isn't tested here. Each reactant and product is at its lowest found, in a cell of its own with the whole layer. But Ni(CH2CHCH2)2* was sought by landing the free molecule, so a lower form may lie behind a barrier. A path may pass through such a form, and the values still count from the given one.", "the_layer_alone_in_rev-vdW-DF2": {"copies_by_their_bonds": {"C to 1 Si": 4, "C to 1 Si (×3)": 2}, "it_rebuilds_the_face": "It moves atoms of the slab by up to about 0.9 Å."}, "search": "The learned potential PET-MAD began 18 scans and 40 guesses with the bonds half made, tried tops in 112 further arrangements of the spectators, and refined the lowest. DFT tried 2 of its lowest paths, and a lower one may exist. Moves between sites, of the spectators too, are taken to be faster than the step.", "known_errors": ["Against 15 barriers of small molecules on Ru, Rh, Ir and NiAl, derived from measurements (three are those of functionals that match molecular beams, one of them RPBE), the mean absolute error was 0.41 eV (46% of the mean size) in rev-vdW-DF2, 0.50 (55%) in r²SCAN+rVV10, 0.35 (39%) in optB88-vdW and 0.16 (18%) in RPBE. On average rev-vdW-DF2 put the 7 from the gas 0.56 eV (77%) too low, the 5 splittings on the surface 0.29 eV (31%) too low and the 3 recombinations 0.28 eV (22%) too high. In rev-vdW-DF2, 29 differences between them of over 0.2 eV (0.87 on average) were 58% off, and 86% had the right sign. So rev-vdW-DF2 missed our pass mark (0.2 eV and 25%, with differences under 50% off and 85% right in sign). RPBE met it. Trends between faces are barely tested. No measured case had a halogen, a precursor or a large ligand, or was on Mo or a silicide.", "In all 26 whole reactions that were checked against tabulated enthalpies (of metal halides, carbonyls and RuO₄), all four methods put the way from the gaseous precursor to the film too far uphill, by a mean 1.6 to 1.9 eV a molecule (47% to 57% of the mean size). Their spread doesn't show this error, and how it's shared among the steps is unknown.", "That check is of clean faces. Among spectators only two values were checked, water's binding among O on Ru and CO's barrier to burning among O on Rh (with 0.44 of a layer, against the measured 0.5), and the mean absolute error was 0.18 eV (20% of the mean size) in rev-vdW-DF2, 0.33 (37%) in r²SCAN+rVV10, 0.18 (21%) in optB88-vdW and 0.27 (30%) in RPBE. These are too few for a pass.", "A lower arrangement may exist. A fragment that is no step's reactant has seldom had such a start.", "Of 161 random states and tops on covered faces, a search twice as long from another seed found one lower by over 0.1 eV for 29 (18%), by 1.12 eV at most, and only a higher one for 25. It found one for 1 of the 2 that had none.", "In 14 random cases with no spin in the narrower cells, VASP's r²SCAN+rVV10 gave the saddles' heights over their two ends within 0.008 eV of this program's on average (1.0% of their mean size), and 0.04 eV at worst."], "outcome": "The top is a saddle that was converged on DFT's forces, with a negative curvature along its mode. DFT relaxations from its two sides gave the structures before and after it. Those could stop at 0.05 eV/Å, so either may be a shelf and no true minimum.", "top_above_the_reactants_eV": {"covered": {"rev-vdW-DF2": 1.8, "r²SCAN+rVV10": 1.63, "optB88-vdW": 1.88, "RPBE": 3.08, "range": "1.45 eV, 69% of their mean size (0.25 eV without RPBE)"}, "clean": {"rev-vdW-DF2": 1.34, "r²SCAN+rVV10": 1.38, "optB88-vdW": 1.38, "RPBE": 1.41}}, "top_above_the_free_molecule_eV": {"covered": {"rev-vdW-DF2": 1.21, "r²SCAN+rVV10": 1.0, "optB88-vdW": 1.08, "RPBE": 3.4, "range": "2.40 eV, 143% of their mean size (0.21 eV without RPBE)", "signs": "agree"}, "clean": {"rev-vdW-DF2": -1.55, "r²SCAN+rVV10": -1.79, "optB88-vdW": -1.61, "RPBE": -0.11}}, "rise_of_the_top_from_the_clean_face_eV": {"rev-vdW-DF2": 2.77, "r²SCAN+rVV10": 2.79, "optB88-vdW": 2.69, "RPBE": 3.51, "range": "0.82 eV, 28% of their mean size (0.10 eV without RPBE)", "signs": "agree"}, "rates": {"about": "By transition-state theory, at kT/h over the highest in free energy of the top and the two sides, with no tunnelling, diffusion or count of equivalent paths. Where two fragments meet, a constant is per site, and is to be multiplied by both coverages. The adsorbate's atoms vibrate harmonically on a rigid slab, with imaginary modes and those under 50 cm⁻¹ raised to that, which understates the entropy of what is loosely bound. They leave out the layer's own vibrations and the entropy of its arrangements. The products apart have no energy here, so no rise to them is counted.", "°C": [200, 300, 400], "forward": {"rev-vdW-DF2_zero_point_change_to_the_top_eV": -0.12, "rev-vdW-DF2_prefactor_over_the_top_at_300_°C_per_s": "1.3e+10", "log10_rate_constant_per_s": {"rev-vdW-DF2": [-7.8, -4.7, -2.5], "r²SCAN+rVV10": [-6.0, -3.2, -1.2], "optB88-vdW": [-8.7, -5.4, -3.1], "RPBE": [-21.4, -16.0, -12.1], "range": [15.4, 12.8, 10.9], "range_without_RPBE": [2.7, 2.2, 1.9]}}, "from_the_gas": {"about": "Of an ideal gas that is trapped at every collision, and then either leaves or takes this step, on 15 sites a nm². It assumes a free way to where the path begins, which may be a ready hole in the layer, so the real chance may be orders of magnitude lower.", "collisions_per_site_and_s_at_10_Pa": [6800.0, 6200.0, 5700.0], "log10_chance_per_collision_if_the_way_in_is_free": {"rev-vdW-DF2": [-18.6, -16.3, -14.8], "r²SCAN+rVV10": [-16.3, -14.5, -13.2], "optB88-vdW": [-17.2, -15.2, -13.8], "RPBE": [-41.9, -35.6, -31.1], "range": [25.6, 21.1, 17.9], "range_without_RPBE": [2.3, 1.8, 1.6]}}}, "in_rev-vdW-DF2": {"apart": {"Ni(CH2CHCH2)2*": "it lies clear of the slab", "H*": "H to 1 Si"}, "along_the_path": {"before": {"eV_against_the_top_on_the_structures_mesh": -1.45, "parting_C10–H11_Å": 1.1, "bonded": "Ni to 1 Ni and 1 Si; C to 1 Si (×2)"}, "top": {"eV_against_the_top_on_the_structures_mesh": 0.0, "parting_C10–H11_Å": 1.68, "bonded": "Ni to 1 Ni and 1 Si; C to 1 Si (×2); H to 1 Ni"}, "after": {"eV_against_the_top_on_the_structures_mesh": -0.24, "parting_C10–H11_Å": 2.49, "bonded": "Ni to 1 Ni and 2 Si; C to 1 Si (×2); H to 1 Ni and 1 Si"}}, "at_the_top": {"bonds_to_the_slab_Å": {"Ni1–Si(s)": [2.3], "Ni1–Ni(s)": [2.77], "C7–Si(s)": [1.91], "C10–Si(s)": [1.86], "H11–Ni(s)": [1.65]}, "own_bonds_Å": {"Ni1–C2": 2.05, "Ni1–C5": 2.14, "C2–C5": 1.39, "C5–C7": 1.49, "Ni1–C13": 2.18, "C10–C13": 1.43, "Ni1–C15": 2.04, "C13–C15": 1.4}, "bader_charge_e": -1.41, "bader_charges_e": {"Ni1": 0.25, "C2": -0.11, "C5": -0.1, "C7": -0.61, "C10": -0.77, "C13": -0.09, "C15": -0.11}, "work_function_eV": {"the_layer_alone": 3.99, "with_it": 3.87}, "wavenumbers_cm-1": "845i 95 111 153 163 202 219 239 244 265 300 344 362 373 409 434 589 642 680 708 734 743 814 870 891 910 925 954 961 1014 1096 1101 1152 1178 1184 1238 1243 1363 1386 1396 1474 1494 2959 3019 3037 3039 3052 3054 3083 3127 3132", "to_the_nearest_spectators_Å": ["H9–H(l) 1.93", "H9–H(l) 1.96", "H4–H(l) 2.06"], "structure_Å": "Ni1 0.00 0.00 1.30; C2 -1.04 -0.73 2.91; H3 -0.85 -0.08 3.76; H4 -0.77 -1.78 3.04; C5 -2.00 -0.37 1.96; H6 -2.42 0.63 2.04; C7 -2.83 -1.35 1.21; H8 -2.46 -2.38 1.34; H9 -3.87 -1.33 1.60; C10 2.20 2.03 1.10; H11 0.97 2.66 0.14; H12 2.10 2.88 1.78; C13 2.03 0.71 1.62; H14 2.65 -0.05 1.13; C15 1.37 0.32 2.79; H16 0.99 1.07 3.49; H17 1.63 -0.63 3.25; Ni(s) -0.98 0.16 -1.28; Si(s) 0.90 -0.99 -0.57; Si(s) -2.95 -1.02 -0.66; Si(s) 2.88 2.25 -0.62; Ni(s) 0.84 3.35 -1.35; H(l) -4.34 -2.93 2.56; H(l) -5.26 -0.28 2.49; H(l) -1.81 -3.43 3.71"}}, "notes": ["Ni(CH2CHCH2)2* is bound differently on the clean face (Ni to 1 Ni and 2 Si; C to 1 Si (×2)), so the two faces' values are of unlike states.", "In RPBE the reactant lies above the free molecule at this structure, so barriers and rates from that state mean little there."], "doubts": ["The barrier to getting through the layer from the gas has no estimate here, and may be what limits this step.", "Some of these results are doubtful; see the notes after them."], "notes_on_the_results": {"doubts": ["Ni(CH2CHCH2)2*, with the layer, moves an atom of the slab by about 0.92 Å, so it doesn't simply lie on the face as that was cut.", "On PET-MAD 12 of 112 starts of Ni(CH2CHCH2)2* broke up, so it may split where it reaches the slab, as most of those starts put it in a ready hole in the layer. Its state is only the lowest that stayed whole.", "H*, with the layer, moves an atom of the slab by about 1.35 Å, so it doesn't simply lie on the face as that was cut."]}, "run_times": ["a search for a fragment's layers with the learned potential PET-MAD (196 atoms): 9,263 s on 16 vCPUs (AMD EPYC).", "anneals by molecular dynamics, and relaxations with a learned potential, and not DFT (156 atoms): 119 s on one shared H100.", "relaxations with a learned potential, and not DFT (156 atoms): 1 s on one shared H100.", "rev-vdW-DF2 relaxation of a slab in our DFT code, 5 runs (156 atoms): 159 to 410 s each on 16 vCPUs (AMD EPYC, Intel Xeon).", "rev-vdW-DF2 single point on a slab in our DFT code, with a search for lower electronic states, 3 runs (156 to 173 atoms): 41 to 1,103 s each on 16 vCPUs (AMD EPYC, Intel Xeon).", "a search for a fragment's poses with the learned potential PET-MAD (125 atoms): 778 s on 16 vCPUs (AMD EPYC).", "a search for a step's saddles with the learned potential PET-MAD, 2 runs (125 to 173 atoms): 777 to 6,113 s each on 16 vCPUs (AMD EPYC, Intel Xeon).", "a search for a fragment's poses among spectators with the learned potential PET-MAD (173 atoms): 8,618 s on 16 vCPUs (Intel Xeon).", "rev-vdW-DF2 search for a saddle and its ends in our DFT code, with the learned potential PET-MAD choosing the steps (173 atoms): 785 s on 16 vCPUs (AMD EPYC).", "r²SCAN+rVV10 single point on a slab in our DFT code, with a search for lower electronic states, 2 runs (156 to 173 atoms): 301 to 392 s each on 16 vCPUs (AMD EPYC, Intel Xeon).", "optB88-vdW single point on a slab in our DFT code, with a search for lower electronic states, 2 runs (156 to 173 atoms): 101 to 174 s each on 16 vCPUs (AMD EPYC, Intel Xeon).", "RPBE single point on a slab in our DFT code, with a search for lower electronic states, 2 runs (156 to 173 atoms): 98 to 119 s each on 16 vCPUs (AMD EPYC, Intel Xeon).", "rev-vdW-DF2 force constants of an adsorbate by finite differences in our DFT code, 3 runs (173 atoms): 909 to 1,147 s each on 16 vCPUs (AMD EPYC, Intel Xeon)."]}